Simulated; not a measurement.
{"formula": "ZrTaAl2", "space_group": "Pnma", "property": "electric field gradients and quadrupole couplings", "method": {"name": "r²SCAN", "program": "dft", "known_error": "In our tests on 74 crystals, 83 quadrupole couplings of various elements lay typically 10% from the measured ones, and within 25% four times in five, though small ones can be far off."}, "notes": ["The gradients are for atoms at rest. Vzz is the tensor's principal value of largest size. A coupling is the size of eQVzz/h, for the isotope's tabulated quadrupole moment Q (Stone, IAEA, INDC(NDS)-0833, 2021). A site's number counts its element's sites in the structure's order.", "Spin–orbit coupling is left out, which can move the gradients at and beside Ta. In our tests it moved some heavy elements' by next to nothing, and Bi's in Bi₂Se₃ by over half."], "caution": "Some of these results are doubtful; see the notes after them.", "structure": {"cell": {"a": 7.341, "b": 3.716, "c": 10.722}, "sites": [["Zr", "4c", 0.2284, 0.25, 0.1988], ["Ta", "4c", 0.4521, 0.25, 0.9073], ["Al", "4c", 0.0707, 0.25, 0.8391], ["Al", "4c", 0.3005, 0.25, 0.4862]], "relaxed_in": "r²SCAN", "starting_structure": "a calculated one from the Alexandria database"}, "values": {"sites": {"Zr": {"Vzz_1e21_V_per_m2": 7.56, "asymmetry": 0.32, "isotope": "91Zr", "quadrupole_coupling_size_MHz": 32.2, "highest_NQR_line_MHz": 9.47}, "Ta": {"Vzz_1e21_V_per_m2": -10.4, "asymmetry": 0.01, "isotope": "181Ta", "quadrupole_coupling_size_MHz": 796, "highest_NQR_line_MHz": 171}, "Al1": {"Vzz_1e21_V_per_m2": -2.02, "asymmetry": 0.02, "Vzz_axis": "towards a neighbouring Ta", "isotope": "27Al", "quadrupole_coupling_size_MHz": 7.16, "highest_NQR_line_MHz": 2.15}, "Al2": {"Vzz_1e21_V_per_m2": -1.16, "asymmetry": 0.45, "Vzz_axis": "at 58° to its shortest bond (to Al)", "isotope": "27Al", "quadrupole_coupling_size_MHz": 4.1, "highest_NQR_line_MHz": 1.19}}}, "ground_state": {"method": "r²SCAN", "program": "dft", "energy_above_hull_meV_per_atom": 113, "magnetic_order": "none"}, "notes_on_the_results": {"notes": ["By Löwdin's projections, Al1's p orbital along the axis of Vzz holds 0.89 electrons, and the two across it 0.77 each on average; Al2's p orbital along the axis of Vzz holds 0.84 electrons, and the two across it 0.76 each on average. These counts move charge from anions to cations, so they compare only between sites with like neighbours, and to about 0.03 electron. In our tests an imbalance of under 0.2 electron followed the gradient poorly.", "At Zr and Ta, a coarser mesh of k-points may change the gradient by up to a quarter, or by 0.04 × 10²¹ V/m² where it is small."]}, "run_times": {"this_property": ["r²SCAN single point with electric field gradients, 2 runs (16 atoms): 6 s (300 k-points) and 9 s (700 k-points) on 16 vCPUs (AMD EPYC).", "r²SCAN single point (16 atoms, 300 k-points): 7 s on 16 vCPUs (AMD EPYC).", "Together these used 5.9 vCPU-minutes."]}}